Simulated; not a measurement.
{"formula": "Nb2RuB2", "space_group": "P4/mnc", "property": "surface energy and work function", "of": {"face": "(1 0 0)", "termination": "half a plane of Ru, with 2 B at 0.66 Å beneath it as cut"}, "method": {"name": "r²SCAN on a slab", "program": "dft", "known_error": "In our r²SCAN tests, work functions were 0.2 eV too low on average and up to 0.7 (37 faces of 16 crystals), and five elements' mean surface energies within 21% of measurement; compounds' are untested."}, "notes": ["The surface stress is rough: in our test on one face of a metal, it went from 0.8 to 1.9 N/m with the mesh and the thickness.", "The cut leaves half of one plane on each side, and a face that ends in a whole plane can have very different values.", "The cut breaks 19.9 Nb–B (2.41 to 2.47 Å), 19.9 Nb–Ru (2.71 to 2.83 Å), 14.9 Nb–Nb (2.96 to 3.19 Å), 10.0 Ru–B (2.39 Å), 5.0 B–B (1.87 Å) and 2.5 Ru–Ru (3.01 Å) bonds per nm², for the two new faces together.", "The slab is bare and stoichiometric. A learned potential (PET-OMat) chose its cut and starting positions, from which r²SCAN relaxed it. A reconstruction may have been missed, and no other thickness was tried."], "structure": {"cell": {"a": 5.899, "c": 6.811}, "sites": [["Nb", "8h", 0.1667, 0.313, 0], ["Ru", "4e", 0, 0, 0.2792], ["B", "8g", 0.1122, 0.6122, 0.25]], "relaxed_in": "r²SCAN", "starting_structure": "a calculated one from the Open Quantum Materials Database", "slab": {"atoms": 40, "thickness_A": 11.8, "surface_cell": {"a": 5.9, "b": 6.81, "gamma": 90.0}}}, "values": {"surface_energy_J_per_m2": 3.15, "work_function_eV": 4.08, "tensile_surface_stress_averaged_over_directions_N_per_m": 4.9, "outer_atoms_move_out_from_slab_middle_A": {"Ru": -0.18}}, "ground_state": {"method": "r²SCAN", "program": "dft", "energy_above_hull_meV_per_atom": 33, "magnetic_order": "none"}, "notes_on_the_results": {"notes": ["Another cut of this face gives 3.19 J/m²."]}, "run_times": {"this_property": ["The learned potential PET-OMat, first guess at the structure, which DFT may not use (20 atoms): 14 s on 4 vCPUs (AMD EPYC).", "The learned potential PET-OMat, screening and relaxations of candidate slabs, 4 runs: from 48 s (at most 112 atoms, 1 face) to 3.2 min (at most 112 atoms, 12 faces) on 16 vCPUs (AMD EPYC), summing to 6.0 min.", "r²SCAN relaxation in a fixed cell, 5 runs (cell with vacuum): from 40 s (40 atoms, 49 k-points, 7 steps) to 58 s (60 atoms, 28 k-points, 7 steps) on 16 vCPUs (AMD EPYC), summing to 4.1 min.", "r²SCAN single point, 8 runs: from 15 s (20 atoms, 10×10×10 k-mesh) to 73 s (60 atoms, 60 k-points, cell with vacuum) on 16 vCPUs (AMD EPYC), summing to 5.0 min.", "Together these used 4.0 vCPU-hours.", "These runs were for 5 cuts of its faces together."]}}